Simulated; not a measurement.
{"formula": "CdIn6Cl8", "space_group": "R-3", "property": "relaxed structure and formation energy", "method": {"name": "r²SCAN+rVV10", "program": "dft"}, "notes": ["The hull is built from a list of measured and predicted phases of these elements, in the same method. Most of those were relaxed by a learned potential and then loosely by DFT, which in a few left the potential's cell as it was.", "A label such as Cl1 counts that element's sites, in the structure's order.", "The formation energy is relative to hcp Cd, fcc In and Cl₂ molecules.", "Our list of phases has no other structure of this formula, so none was compared.", "The gap of a halide in r²SCAN+rVV10 is typically 25 to 35% too narrow, by our tests."], "caution": "Some of these results are doubtful; see the notes after them.", "structure": {"cell": {"a": 9.399, "c": 17.396}, "sites": [["Cd", "3a", 0, 0, 0], ["In", "18f", 0.0141, 0.4052, 0.9134], ["Cl", "6c", 0, 0, 0.2765], ["Cl", "18f", 0.0336, 0.7887, 0.9156]], "relaxed_in": "r²SCAN+rVV10", "before_relaxation": {"source": "a calculated one from the Alexandria database", "space_group": "R-3", "cell": {"a": 9.73, "c": 18.024}, "sites": [["Cd", "3a", 0, 0, 0], ["In", "18f", 0.0323, 0.3996, 0.9215], ["Cl", "6c", 0, 0, 0.3049], ["Cl", "18f", 0.0141, 0.7792, 0.9175]]}}, "values": {"formation_energy_eV_per_atom": -1.065, "energy_above_hull_meV_per_atom": 32, "cohesive_energy_eV_per_atom": 2.91, "band_gap_eV": 2.77, "gap_is_direct": false, "least_direct_gap_eV": 2.8, "density_g_per_cm3": 4.06, "volume_Å3_per_atom": 29.57, "magnetic_order": "none", "dimensions_of_bonding": 3, "is_polar": false, "nearest_neighbours_Å": {"Cd–Cl": 2.61, "In–Cl": 2.82}, "neighbours": {"Cd": "6 Cl at 2.61 Å [CdCl₆ octahedron]", "In": "3 Cl (1 at 2.82, 1 at 2.92 and 1 at 2.98 Å) and 1 In at 3.58 Å [InCl₃, with angles of 76, 77 and 87°; 1 more Cl at 3.40 Å]", "Cl1": "3 In at 2.82 Å", "Cl2": "1 Cd at 2.61 Å and 2 In at 2.92 and 2.98 Å"}, "lowest_mixture_of_other_formulas": [{"formula": "In7Cl9", "space_group": "Pa-3", "share_of_atoms": 0.593, "formation_energy_eV_per_atom": -1.137, "structure_is_from": "the Materials Project"}, {"formula": "CdInCl3", "space_group": "Pnma", "share_of_atoms": 0.333, "formation_energy_eV_per_atom": -1.271, "structure_is_by_analogy": true}, {"formula": "In", "share_of_atoms": 0.074}], "energy_above_that_mixture_meV_per_atom": 32}, "notes_on_the_results": {"notes": ["DFT reaches this structure both by itself and after a learned potential has taken the relaxation's first steps. No distortion of lower symmetry was looked for, except any that an order of spins or orbitals brings, so the crystal may be unstable against one.", "The crystal's relaxation moved far from the starting structure.", "Through its 6 Cl, Cd shares corners with 12 In. Through its 3 Cl, In shares an edge with 1 In, and corners with 2 Cd and 2 In (In–Cl–In 117°).", "No moments survive from a start with parallel spins.", "The band gap is indirect, from a point near k = (0.48, 0.15, 0.22) to a point near k = (0.5, −0.07, 0.1). At their nearest, the two edges' k-points lie 0.17 Å⁻¹ apart. The least direct gap lies at a point near k = (0.44, 0.11, 0.17). Here k is in the reciprocal axes of the conventional cell."], "on_the_method": {"known_error": "On compounds with a large volume per atom in our tests, it missed measured formation enthalpies by 0.06 eV per atom and volumes by 1.7% on average. Its competing phases and elements may have used any of our builds. Put on one zero, their energies agreed within 0.13 meV per atom in nine of ten, but about one magnetic run in fifty ended in another state."}}, "run_times": {"relaxation_and_ground_state": ["The learned potential PET-MAD, first guess at the structure, which DFT may not use (15 atoms): 15 s on 4 vCPUs (Intel Xeon).", "r²SCAN+rVV10 single point, 2 runs (15 atoms, 3×3×3 k-mesh, spin-polarised): 13 s each on 4 vCPUs (AMD EPYC).", "r²SCAN+rVV10 relaxation, 3 runs (15 atoms): from 6 s (3×3×3 k-mesh, 5 steps) to 17 s (80 k-points, 2 steps) on 16 vCPUs, summing to 34 s.", "r²SCAN+rVV10 single point with band energies, 4 runs (15 atoms, 3×3×3 k-mesh): from 5 s (bands at 17 k-points) to 8 s (bands at 48 k-points) on 16 vCPUs (AMD EPYC), summing to 25 s.", "Together these used 18 vCPU-minutes."]}}